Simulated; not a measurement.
{"formula": "Li2Mo3S4", "space_group": "P1", "property": "orbital make-up of the electronic states", "method": {"name": "r²SCAN, with Löwdin's projections of the states", "program": "our DFT code", "known_error": "In our tests on 61 crystals, our DFT code and VASP agreed within 0.05 eV on a centre and 1 point on a share nine times in ten, but another choice of orbitals often changes a share by 10 to 60% of itself, and typically moves a centre by 0.1 eV, or by 0.3 for an early metal's d and 0.7 for a metal's p."}, "notes": ["Our DFT code projects the states on free atoms' orbitals, made orthogonal by Löwdin's method, and our own script averages over energy, so counts and shares are approximate.", "A shell's centre is the mean energy of the middle 80% of its filled states, over all its element's atoms, and its marks are the means around their 10% and 90% points. Its count includes its share of the bonds, so a formally empty shell has one too.", "Energies are from the valence-band top, and states are counted down to −17 eV. A shell may have gaps between its marks, so its centre is a mean and needn't be a level. Weight in a distant band can pull a mark far out, and the centre too.", "The shares of the highest filled and the lowest empty state are means over any states that are degenerate with them. Those within 0.3 eV can differ, since a flatter band nearby can outweigh that state.", "The rest of the states lies in shells that aren't named, such as most elements' outer s, or in no orbital, as between the atoms. Most metals' empty p shells aren't projected on, so their neighbours' counts and shares take in part of that weight.", "The remaining notes are on the crystal's structure and ground state.", "The gap in r²SCAN is typically 20 to 30% too narrow, by our tests."], "values": {"filled_shells": {"Mo 4d": {"electrons_per_atom": 5.2, "centre_eV": -2.54, "lower_mark_eV": -6.7, "upper_mark_eV": -0.5}, "S 3p": {"electrons_per_atom": 4.7, "centre_eV": -3.95, "lower_mark_eV": -5.8, "upper_mark_eV": -1.6}}, "shares_within_0.3_eV_of_the_valence_band_top_percent": {"Mo 4d": 69, "S 3p": 25, "the rest": 6}, "shares_within_0.3_eV_of_the_conduction_band_bottom_percent": {"Mo 4d": 77, "S 3p": 11, "the rest": 13}, "shares_of_the_highest_filled_state_percent": {"Mo 4d": 68, "S 3p": 27, "the rest": 5}, "shares_of_the_lowest_empty_state_percent": {"Mo 4d": 76, "S 3p": 10, "the rest": 14}}, "structure": {"cell": {"a": 6.683, "b": 6.694, "c": 6.708, "alpha": 94.84, "beta": 95.37, "gamma": 94.25}, "sites": [["Li", "1a", 0, 0, 0], ["Li", "1a", 0.01, 0.4006, 0.3883], ["Li", "1a", 0.0663, 0.4918, 0.8783], ["Li", "1a", 0.5801, 0.4167, 0.0427], ["Mo", "1a", 0.2208, 0.9799, 0.4245], ["Mo", "1a", 0.3982, 0.6716, 0.5581], ["Mo", "1a", 0.4386, 0.0219, 0.7763], ["Mo", "1a", 0.5289, 0.8465, 0.2507], ["Mo", "1a", 0.5716, 0.1975, 0.4706], ["Mo", "1a", 0.7473, 0.8875, 0.6026], ["S", "1a", 0.1138, 0.8108, 0.7203], ["S", "1a", 0.1976, 0.652, 0.2221], ["S", "1a", 0.272, 0.3075, 0.6374], ["S", "1a", 0.3572, 0.1451, 0.1408], ["S", "1a", 0.6105, 0.7257, 0.8844], ["S", "1a", 0.696, 0.5617, 0.393], ["S", "1a", 0.7735, 0.2208, 0.8036], ["S", "1a", 0.8532, 0.0555, 0.3073]], "relaxed_in": "r²SCAN", "starting_structure": "a calculated one from the Alexandria database"}, "ground_state": {"method": "r²SCAN", "program": "our DFT code", "energy_above_hull_meV_per_atom": 0, "magnetic_order": "none"}, "run_times": {"this_property": ["Our DFT code, r²SCAN single point with density of states (18 atoms, 4×4×4 k-mesh, 9×9×9 k-mesh for the density of states): 2.3 min on 16 vCPUs (Intel Xeon)."]}}